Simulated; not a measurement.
{"formula": "Ni12B5As", "space_group": "Immm", "property": "Bader charges", "method": {"name": "r²SCAN, with Bader's analysis of the density", "program": "our DFT code", "known_error": "In our tests on over 100 crystals, our DFT code's and VASP's mean charges of an element differed by 0.01 e in the median, and by about 0.3 e at most, in perchlorates, where our DFT code's match a calculation with all the electrons."}, "notes": ["Sites are numbered by element in the order of the structure's list, and are given only where an element's atoms differ by 0.05 e or more.", "A Bader charge is not an oxidation state: in a salt it's usually smaller, and in an alloy it also counts how the atoms share the space.", "Our own script averages the atoms' charges, and gives any maximum of the density on a bond between two like atoms of a non-metal or metalloid to those atoms.", "Electrons between the atoms, as in an electride, count as an atom's unless the density has a maximum there."], "values": {"mean_charges_e": {"Ni": 0.11, "B": -0.19, "As": -0.37}, "charges_of_unlike_sites_e": {"Ni1": 0.07, "Ni2": 0.09, "Ni3": 0.17, "B1": -0.11, "B2": -0.17, "B3": -0.24}, "mean_basin_volumes_Å3": {"Ni": 9.8, "B": 6.8, "As": 13.8}}, "structure": {"cell": {"a": 6.63, "b": 6.677, "c": 7.489}, "sites": [["Ni", "8l", 0, 0.1849, 0.2289], ["Ni", "8m", 0.3151, 0, 0.326], ["Ni", "8n", 0.2828, 0.1812, 0], ["B", "2a", 0, 0, 0], ["B", "4g", 0, 0.3426, 0], ["B", "4j", 0.5, 0, 0.1192], ["As", "2c", 0.5, 0.5, 0]], "relaxed_in": "r²SCAN", "starting_structure": "a calculated one from the Alexandria database"}, "ground_state": {"method": "r²SCAN", "program": "our DFT code", "energy_above_hull_meV_per_atom": 53, "magnetic_order": "none"}, "run_times": {"this_property": ["Our DFT code, r²SCAN single point with Bader charges (18 atoms, 8×8×8 k-mesh): 39 s on 16 vCPUs (Intel Xeon)."]}}